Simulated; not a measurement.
{"stack_from_the_bottom_up": "Mo(110) | 3 atomic planes of Ta-terminated rock-salt TaN(111) | Cu(111)", "subject": "The electrical resistance and the adhesion of a thin crystalline layer between two conductors, as at the floor of a via in a chip's wiring.", "series": ["Mo(110) | 3 atomic planes of Ta-terminated rock-salt TaN(111) | another conductor (what changes is that conductor, and with it the match of the lattices)", "Cu(111) | 3 atomic planes of Ta-terminated rock-salt TaN(111) | another conductor (what changes is that conductor, and with it the match of the lattices)", "Films of Ta-terminated rock-salt TaN(111) between Mo(110) and Cu(111) (what changes is the film's thickness)"], "method": {"structure": "Plane-wave PAW r²SCAN in our DFT code, at 0 K, with a smooth cutoff centred on 510 eV and no spin–orbit coupling. The slab has 137 atoms and 70 Å², with vacuum beyond it and a dipole correction. Its crystals share one plane lattice, at which each bulk was relaxed along the normal. Each lead's outer planes keep that bulk's spacing, and the upper ones move as one block. The rest was relaxed with 12 k-points in the plane and 0.2 eV of Gaussian smearing, without spin.", "search": "The learned potentials PET-MAD-XS and PET-MAD proposed forms, in 450 relaxations and short anneals. Those varied each crystal's translation and twin, and the number of each lead's atoms at its face (by whole formula units), which come from or go to its bulk. 2 of 2 independent searches ended within 0.01 J/m² of PET-MAD's lowest. r²SCAN relaxed 7 forms, and the lowest that kept both leads' crystals whole is given. The faces, their terminations and orientation, and the repeat were chosen, and not searched. The interfaces were kept sharp, so mixing and reaction weren't tried. A separate search, which let N move, follows the structure.", "resistance": "Landauer transmission at zero bias between two semi-infinite perfect crystals, from plane-wave PAW DFT in our DFT code, in r²SCAN, PBEsol and LAK (the meta-GGA of Lebeda, Aschebrock and Kümmel), all on one structure. The junction's potential comes from a slab of 247 atoms, with about 15 Å or more of each crystal, k-points that span 38 Å or more, a Gaussian smearing of 0.1 eV and no search for lower electronic states. Each crystal's potential comes from a bulk run of its own. The plane waves fade out smoothly around 510 eV in r²SCAN, 480 eV in PBEsol and 570 eV in LAK. The conductance per area, G, is averaged over the electrons' energies at 300 K, with the atoms at rest, and is summed over 74 inequivalent k-points in r²SCAN, on a fixed mesh of 18×8. With G₁ and G₂ the perfect crystals' ballistic conductances, the specific resistance is 1/G − (1/G₁ + 1/G₂)/2, a formula that takes the arriving electrons' directions to be randomised. 1 fΩ m² is 10⁻¹⁵ Ω m².", "adhesion": "The work of adhesion parts two materials. A bare lead is left with a perfect, pure face, for which any atoms come from or go to its bulk, and a film stays on its other side. Each half keeps the stack's plane lattice, and was shaken and relaxed by r²SCAN, with no search for reconstructions. The energies are single points with 26 k-points and 0.15 eV of smearing, extrapolated to none, each with a search for lower electronic states, which tries other magnetic orders in r²SCAN only. PBEsol and RPBE use r²SCAN's structures, scaled evenly to their own mean volume of the two leads."}, "checks_and_errors": {"resistance": "This method missed its lab check. On sharp joins of 27 pairs of elemental metals, the main method differed from the resistances measured in cold, mostly sputtered multilayers by a factor of 1.8 on average, with 16 too high, and several off by over threefold. A magnet counted by a quarter of the sum of its two spins' resistances. Without the 4 pairs that mix most in those samples the mean factor was 1.6. Where two pairs' measurements differ by over 75%, it ordered them rightly 83% of the time. Through a layer of h-BN it was many orders of magnitude under the one measurement, whose transferred sheet may not have been in clean contact. We found no usable measurement for a conducting liner, a residue or a compound's join. As a second code, SIESTA with TBtrans repeated 88 of our smaller junctions in PBEsol, on the same structures and by the same formula. Of those, 53 had a liner or residue, and 81 were drawn at random. It gave no result on 2 more. It hadn't finished 2 more. Our DFT code's whole resistance differed from SIESTA's by a median 1.9%, and by at most 17%.", "adhesion": "Works of adhesion missed our lab check, on 12 similar pairs, nearly all with Cu. Clean cells at 0 K differed from the measurements, most of which were made hot, by 99% of their size on average (10 too high).", "our_tests_of_these_stacks": "In 12 stacks, longer leads with refined k-points moved the resistance by under 4%, but by 9% through graphene. In eight, denser k-points moved the work by under 1%. Relaxing 4 Å more of each lead moved the work by up to 3%, and the resistance by up to 4% in six joins and by 5, 9 and 21% through three crystalline films. In 11 such stacks drawn at random, a search of twice the effort from another seed found a form over 0.01 J/m² lower once, by 0.08 J/m². The match matters more: Mo(001) | TiN(001) | Mo(001) had about three times the resistance and twice the adhesion with Mo[100] along TiN[110], atom for atom, as with their cube axes aligned, at 8:9 cells.", "limits": "The film has no vacancies or grain boundaries, and its atoms are at rest, so it lacks a real film's own resistivity, and its resistance needn't rise with its thickness. A real liner is often amorphous, off its formula or oxidised. A small repeat has no widely spaced misfit dislocations, and fixes the crystals' orientation and strain. The given work keeps TaN's Ta face ideal, both in the stack and bare, though the bare face is only a local minimum. "}, "layers_in_r²SCAN": {"lower Mo": {"crystal": "bcc", "surface_cells": 10, "principal_strains_in_the_plane_percent": [0.7, -1.0], "strain_along_the_normal_percent": 0.2}, "TaN": {"crystal": "rock salt", "surface_cells": 9, "principal_strains_in_the_plane_percent": [-3.5, -3.8], "height_from_its_lowest_atom_to_its_highest_A": 2.78, "mean_and_largest_distance_of_an_atom_from_its_crystal's_site_A": [0.11, 0.22], "least_angle_between_its_closest_rows_of_metal_atoms_and_those_of_the_crystal_below_deg": 0}, "upper Cu": {"crystal": "fcc", "surface_cells": 12, "principal_strains_in_the_plane_percent": [2.8, 2.5], "strain_along_the_normal_percent": -1.9, "least_angle_between_its_closest_rows_of_metal_atoms_and_those_of_the_crystal_below_deg": 29}, "atoms_added_to_the_lower_and_the_upper_lead's_perfect_face": [0, 0]}, "resistance": {"by_method": {"r²SCAN": {"specific_resistance_fOhm_m2": 2.17, "conductance_per_fOhm_m2": 0.3278, "perfect_crystal's_ballistic_conductance_per_fOhm_m2": {"lower Mo": 1.15, "upper Cu": 1.11}, "percent_of_channels_reflected": {"lower Mo": 71.5, "upper Cu": 70.5}, "percent_that_must_reflect_for_want_of_a_channel_at_the_same_wavevector_of_this_cell": {"lower Mo": 10.0, "upper Cu": 6.0}, "change_in_the_resistance_on_every_other_k_point_percent": -0.7}, "PBEsol": {"specific_resistance_fOhm_m2": 2.03, "conductance_per_fOhm_m2": 0.3451, "perfect_crystal's_ballistic_conductance_per_fOhm_m2": {"lower Mo": 1.2, "upper Cu": 1.11}, "percent_of_channels_reflected": {"lower Mo": 71.2, "upper Cu": 68.9}, "percent_that_must_reflect_for_want_of_a_channel_at_the_same_wavevector_of_this_cell": {"lower Mo": 11.0, "upper Cu": 4.0}, "change_in_the_resistance_on_every_other_k_point_percent": -0.2}, "LAK": {"specific_resistance_fOhm_m2": 2.26, "conductance_per_fOhm_m2": 0.3158, "perfect_crystal's_ballistic_conductance_per_fOhm_m2": {"lower Mo": 1.1, "upper Cu": 1.11}, "percent_of_channels_reflected": {"lower Mo": 71.4, "upper Cu": 71.5}, "percent_that_must_reflect_for_want_of_a_channel_at_the_same_wavevector_of_this_cell": {"lower Mo": 8.0, "upper Cu": 8.0}, "change_in_the_resistance_on_every_other_k_point_percent": -0.4}}, "range_across_methods_as_percent_of_their_mean": 10.9, "what_it_adds_to_a_via_of_10_by_10_nm_in_r²SCAN_ohm": 21.7}, "adhesion": {"lower Mo | TaN": {"work_of_adhesion_J_m2": {"r²SCAN": 6.01, "PBEsol": 6.15, "RPBE": 5.21}, "work_functions_of_the_parted_faces_in_r²SCAN_eV": {"lower half": 4.55, "upper half": 5.18}}, "TaN | upper Cu": {"work_of_adhesion_J_m2": {"r²SCAN": 3.96, "PBEsol": 4.16, "RPBE": 3.2}, "work_functions_of_the_parted_faces_in_r²SCAN_eV": {"lower half": 5.12, "upper half": 4.73}}}, "other_low_forms": [{"r²SCAN_energy_over_the_given_form_J_m2": 0.021, "r²SCAN_specific_resistance_fOhm_m2": 2.13}], "with_copper_for_comparison": {"Cu(111) | 3 atomic planes of Ta-terminated rock-salt TaN(111) | Cu(111)": {"specific_resistance_fOhm_m2": {"r²SCAN": 0.995, "PBEsol": 1.0, "LAK": 0.983}, "work_of_adhesion_J_m2": {"r²SCAN": 4.01, "PBEsol": 4.2, "RPBE": 3.21}, "notes": ["These values are for the TaN's ideal Ta face. The lowest form that we found with N moved out from beneath such a face (1 N at the lower face, where each plane has 9 sites) is 0.08 J/m² higher in r²SCAN (2% of that interface's work)."]}}, "bonds_and_charges_in_r²SCAN": {"lower Mo | TaN": {"spacing_of_the_two_first_layers_A": 2.34, "their_ranges_of_heights_A": [0.12, 0.06], "pairs_of_the_two_materials": {"Mo-N": {"shortest_A": 3.75}, "Mo-Ta": {"shortest_A": 2.73, "within_3.48_A": {"per_nm2": 45.7, "mean_A": 2.98}}}, "atoms_at_the_interface": {"lower Mo": {"Mo": {"atoms": 10, "mean_bader_charge_e": -0.13}}, "TaN": {"Ta": {"atoms": 9, "mean_bader_charge_e": 1.04}}}}, "TaN | upper Cu": {"spacing_of_the_two_first_layers_A": 2.21, "their_ranges_of_heights_A": [0.13, 0.18], "pairs_of_the_two_materials": {"N-Cu": {"shortest_A": 3.52}, "Ta-Cu": {"shortest_A": 2.51, "within_3.32_A": {"per_nm2": 51.4, "mean_A": 2.85}}}, "atoms_at_the_interface": {"TaN": {"Ta": {"atoms": 9, "mean_bader_charge_e": 1.21}}, "upper Cu": {"Cu": {"atoms": 12, "mean_bader_charge_e": -0.23}}}}, "the leads' deeper relaxed planes": {"lower Mo": {"Mo": {"atoms": 20, "mean_bader_charge_e": 0.01}}, "upper Cu": {"Cu": {"atoms": 24, "mean_bader_charge_e": 0.0}}}, "net_bader_charge_e_per_nm2": {"lower Mo": -1.9, "TaN": 6.0, "upper Cu": -4.1}}, "notes": ["These values are for the TaN's ideal Ta face. The lowest form that we found with N moved out from beneath such a face (1 N at the lower face, where each plane has 9 sites) is 0.02 J/m² lower in r²SCAN (0.3% of that interface's work). Its resistance in fΩ m² is 1.82 in r²SCAN, 1.75 in PBEsol and 1.87 in LAK. Parting that form where it has such N takes 5.59 J/m² in r²SCAN, counted to bare TaN that keeps the moved N, and not to the ideal bare face, which mostly lies higher."], "structure": {"about": "The relaxed slab. Its first 20 atoms and its next 24 are perfect crystal, which the lower and the upper lead continue.", "cell_A": [[5.1942, 0.0, 0.0], [-2.5575, 13.4716, 0.0], [0.0, 0.0, 38.0]], "atoms_A": [["Mo", -2.046, 10.777, 8.732], ["Mo", 0.295, 12.124, 8.732], ["Mo", 0.0, 0.0, 8.732], ["Mo", 2.341, 1.347, 8.732], ["Mo", -0.511, 2.694, 8.732], ["Mo", 1.83, 4.041, 8.732], ["Mo", -1.023, 5.389, 8.732], ["Mo", 1.318, 6.736, 8.732], ["Mo", -1.535, 8.083, 8.732], ["Mo", 0.807, 9.43, 8.732], ["Mo", -0.62, 10.104, 6.5], ["Mo", 1.722, 11.451, 6.5], ["Mo", -1.131, 12.798, 6.5], ["Mo", 3.768, 0.674, 6.5], ["Mo", 0.915, 2.021, 6.5], ["Mo", 3.256, 3.368, 6.5], ["Mo", 0.403, 4.715, 6.5], ["Mo", 2.745, 6.062, 6.5], ["Mo", -0.108, 7.409, 6.5], ["Mo", 2.233, 8.757, 6.5], ["Cu", 2.772, 6.418, 28.771], ["Cu", 0.175, 6.418, 28.771], ["Cu", 1.467, 4.172, 28.771], ["Cu", 4.064, 4.172, 28.771], ["Cu", 0.162, 1.927, 28.771], ["Cu", 2.759, 1.927, 28.771], ["Cu", 1.493, 13.154, 28.771], ["Cu", -1.104, 13.154, 28.771], ["Cu", 0.188, 10.908, 28.771], ["Cu", 2.785, 10.908, 28.771], ["Cu", -1.117, 8.663, 28.771], ["Cu", 1.48, 8.663, 28.771], ["Cu", 1.474, 5.671, 30.796], ["Cu", 4.072, 5.671, 30.796], ["Cu", 0.169, 3.426, 30.796], ["Cu", 2.766, 3.426, 30.796], ["Cu", 4.058, 1.181, 30.796], ["Cu", 1.461, 1.181, 30.796], ["Cu", 0.196, 12.407, 30.796], ["Cu", 2.793, 12.407, 30.796], ["Cu", -1.109, 10.162, 30.796], ["Cu", 1.488, 10.162, 30.796], ["Cu", 2.78, 7.916, 30.796], ["Cu", 0.182, 7.916, 30.796], ["Mo", -1.014, 12.807, 15.413], ["Mo", 3.887, 0.677, 15.385], ["Mo", 0.995, 2.022, 15.389], ["Mo", 3.257, 3.377, 15.402], ["Mo", 0.316, 4.726, 15.37], ["Mo", 2.609, 6.05, 15.41], ["Mo", -0.235, 7.381, 15.463], ["Mo", 2.164, 8.735, 15.486], ["Mo", -0.614, 10.103, 15.479], ["Mo", 1.797, 11.464, 15.456], ["Mo", 0.317, 12.108, 13.206], ["Mo", 0.028, -0.012, 13.191], ["Mo", 2.367, 1.344, 13.17], ["Mo", -0.499, 2.696, 13.148], ["Mo", 1.824, 4.042, 13.156], ["Mo", 4.147, 5.397, 13.182], ["Mo", 1.291, 6.747, 13.199], ["Mo", 3.635, 8.087, 13.224], ["Mo", 0.797, 9.424, 13.237], ["Mo", -2.038, 10.764, 13.226], ["Mo", 1.729, 11.444, 10.978], ["Mo", -1.121, 12.789, 10.969], ["Mo", 3.776, 0.664, 10.958], ["Mo", 0.919, 2.014, 10.956], ["Mo", 3.256, 3.371, 10.956], ["Mo", 0.397, 4.726, 10.954], ["Mo", 2.733, 6.073, 10.962], ["Mo", -0.121, 7.417, 10.976], ["Mo", 2.225, 8.759, 10.979], ["Mo", -0.62, 10.102, 10.979], ["Ta", 0.776, 3.443, 17.762], ["Ta", 3.198, 1.911, 17.759], ["Ta", 0.534, 0.384, 17.736], ["Ta", 0.586, 12.352, 17.739], ["Ta", -1.938, 10.874, 17.754], ["Ta", 0.764, 9.417, 17.774], ["Ta", 3.473, 7.97, 17.792], ["Ta", 0.944, 6.489, 17.782], ["Ta", 3.518, 4.966, 17.787], ["N", -0.195, 1.961, 19.022], ["N", 2.308, 0.415, 19.047], ["N", 2.356, 12.414, 19.075], ["N", -0.191, 10.922, 19.11], ["N", 2.484, 9.413, 19.175], ["N", -0.037, 7.927, 19.192], ["N", 2.584, 6.452, 19.137], ["N", -0.027, 4.984, 19.162], ["N", 2.509, 3.5, 19.114], ["Ta", 4.241, 3.419, 20.434], ["Ta", 1.539, 1.965, 20.384], ["Ta", 4.048, 0.51, 20.39], ["Ta", -1.124, 12.412, 20.444], ["Ta", 1.549, 10.946, 20.44], ["Ta", -0.943, 9.47, 20.485], ["Ta", 1.702, 7.894, 20.516], ["Ta", -0.952, 6.44, 20.491], ["Ta", 1.686, 4.987, 20.47], ["Cu", 1.123, 8.875, 22.751], ["Cu", -1.293, 8.354, 22.732], ["Cu", 0.243, 6.424, 22.737], ["Cu", 2.593, 6.384, 22.659], ["Cu", 3.961, 4.45, 22.726], ["Cu", 1.228, 3.962, 22.714], ["Cu", 2.96, 2.251, 22.591], ["Cu", 0.134, 1.742, 22.573], ["Cu", 2.044, 0.071, 22.627], ["Cu", 1.944, 12.794, 22.593], ["Cu", 2.89, 10.584, 22.642], ["Cu", 0.065, 11.086, 22.617], ["Cu", 0.118, 7.885, 24.782], ["Cu", 2.627, 7.912, 24.74], ["Cu", 3.994, 5.746, 24.768], ["Cu", 1.414, 5.603, 24.747], ["Cu", 2.699, 3.448, 24.73], ["Cu", 0.017, 3.367, 24.721], ["Cu", 1.445, 1.246, 24.691], ["Cu", 4.024, 1.109, 24.62], ["Cu", -2.217, 12.377, 24.695], ["Cu", 0.294, 12.409, 24.702], ["Cu", 1.529, 10.247, 24.735], ["Cu", -1.042, 10.096, 24.703], ["Cu", -1.162, 7.18, 26.778], ["Cu", 1.444, 7.143, 26.771], ["Cu", 2.738, 4.91, 26.768], ["Cu", 0.124, 4.903, 26.748], ["Cu", 1.418, 2.68, 26.746], ["Cu", 4.009, 2.641, 26.744], ["Cu", 0.146, 0.435, 26.713], ["Cu", 2.736, 0.431, 26.728], ["Cu", 1.534, 11.682, 26.752], ["Cu", -1.061, 11.644, 26.745], ["Cu", 0.216, 9.417, 26.755], ["Cu", 2.798, 9.42, 26.745]]}, "forms_with_N_moved_into_an_interface": {"method": "A separate search moved N from the plane just beneath either Ta face into the interface, and left vacancies. An N counts as moved if it ends beyond the outer Ta plane's mean height. In 225 relaxations, the learned potentials PET-MAD-XS and PET-MAD varied how many moved, their places and the crystals' translation. r²SCAN relaxed their lowest form for 2 counts of moved N. The share between the two faces is the potentials' choice, and an energy covers both. N wasn't taken from deeper planes or dissolved in a neighbour, so a lower form may well exist, and no barrier was calculated. The single points, transmissions and partings are made as for the given form, and the last two only where this one is lower.", "r²SCAN_energy_over_the_lowest_ideal_form_on_the_relaxations'_k_points_J_m2": {"1 N at the lower face and 0 at the upper": -0.02, "1 N at the lower face and 1 at the upper": 0.14}, "the_lowest": {"form": "At lower Mo | TaN, 1 N, for a plane's 9, lies 1.1 Å beyond the mean height of the TaN's outer Ta plane, and 2.1 Å from the nearest atom (Mo) of the other material.", "single_point_energy_over_the_given_form_J_m2": {"r²SCAN": -0.02, "PBEsol": -0.07, "RPBE": -0.07}, "specific_resistance_fOhm_m2": {"r²SCAN": 1.82, "PBEsol": 1.75, "LAK": 1.87}, "work_of_adhesion_with_the_moved_N_left_on_the_TaN_J_m2": {"lower Mo | TaN": {"r²SCAN": 5.59, "PBEsol": 5.79, "RPBE": 4.81}}, "notes": ["Its work is counted to a bare face that keeps that N, whereas the given form's is counted to the ideal one. So it can be the smaller though this stack is lower, and a cut that takes the N from the TaN wasn't tried.", "The TaN's distortion and the other material's face can change too, so the changes in energy and resistance needn't be the moved N's alone."], "structure": {"about": "The relaxed slab. Its first 20 atoms and its next 24 are perfect crystal, which the lower and the upper lead continue.", "cell_A": [[5.1942, 0.0, 0.0], [-2.5575, 13.4716, 0.0], [0.0, 0.0, 38.0]], "atoms_A": [["Mo", -2.046, 10.777, 8.732], ["Mo", 0.295, 12.124, 8.732], ["Mo", 0.0, 0.0, 8.732], ["Mo", 2.341, 1.347, 8.732], ["Mo", -0.511, 2.694, 8.732], ["Mo", 1.83, 4.041, 8.732], ["Mo", -1.023, 5.389, 8.732], ["Mo", 1.318, 6.736, 8.732], ["Mo", -1.535, 8.083, 8.732], ["Mo", 0.807, 9.43, 8.732], ["Mo", -0.62, 10.104, 6.5], ["Mo", 1.722, 11.451, 6.5], ["Mo", -1.131, 12.798, 6.5], ["Mo", 3.768, 0.674, 6.5], ["Mo", 0.915, 2.021, 6.5], ["Mo", 3.256, 3.368, 6.5], ["Mo", 0.403, 4.715, 6.5], ["Mo", 2.745, 6.062, 6.5], ["Mo", -0.108, 7.409, 6.5], ["Mo", 2.233, 8.757, 6.5], ["Cu", 2.37, 0.554, 28.771], ["Cu", 4.967, 0.554, 28.771], ["Cu", -1.492, 11.78, 28.771], ["Cu", 1.105, 11.78, 28.771], ["Cu", 2.397, 9.535, 28.771], ["Cu", -0.2, 9.535, 28.771], ["Cu", 1.091, 7.29, 28.771], ["Cu", 3.689, 7.29, 28.771], ["Cu", -0.214, 5.045, 28.771], ["Cu", 2.383, 5.045, 28.771], ["Cu", 3.675, 2.799, 28.771], ["Cu", 1.078, 2.799, 28.771], ["Cu", -1.485, 13.279, 30.796], ["Cu", 1.112, 13.279, 30.796], ["Cu", 2.404, 11.034, 30.796], ["Cu", -0.193, 11.034, 30.796], ["Cu", 1.099, 8.788, 30.796], ["Cu", -1.498, 8.788, 30.796], ["Cu", -0.206, 6.543, 30.796], ["Cu", 2.391, 6.543, 30.796], ["Cu", 3.683, 4.298, 30.796], ["Cu", 1.086, 4.298, 30.796], ["Cu", 2.378, 2.053, 30.796], ["Cu", -0.219, 2.053, 30.796], ["Mo", -1.147, 12.704, 15.354], ["Mo", 3.886, 0.708, 15.44], ["Mo", 1.08, 2.028, 15.461], ["Mo", 3.364, 3.435, 15.451], ["Mo", 0.368, 4.752, 15.398], ["Mo", 2.626, 6.098, 15.387], ["Mo", -0.252, 7.417, 15.442], ["Mo", 2.132, 8.771, 15.466], ["Mo", -0.667, 10.109, 15.459], ["Mo", 1.712, 11.46, 15.449], ["Mo", 0.313, 12.13, 13.209], ["Mo", 0.033, 0.003, 13.19], ["Mo", 2.372, 1.347, 13.19], ["Mo", -0.489, 2.702, 13.198], ["Mo", 1.841, 4.037, 13.175], ["Mo", 4.16, 5.396, 13.181], ["Mo", 1.293, 6.756, 13.194], ["Mo", 3.63, 8.096, 13.2], ["Mo", 0.778, 9.43, 13.21], ["Mo", 3.129, 10.752, 13.188], ["Mo", 1.725, 11.451, 10.971], ["Mo", -1.126, 12.797, 10.967], ["Mo", 3.774, 0.677, 10.962], ["Mo", 0.924, 2.022, 10.958], ["Mo", 3.257, 3.365, 10.964], ["Mo", 0.399, 4.721, 10.969], ["Mo", 2.732, 6.066, 10.959], ["Mo", -0.124, 7.414, 10.966], ["Mo", 2.22, 8.756, 10.966], ["Mo", -0.623, 10.11, 10.971], ["Ta", -1.969, 10.956, 17.786], ["Ta", 0.71, 9.465, 17.77], ["Ta", 3.404, 8.011, 17.77], ["Ta", 0.864, 6.541, 17.766], ["Ta", 3.392, 5.037, 17.795], ["Ta", 0.648, 3.525, 17.84], ["Ta", 3.132, 2.021, 17.896], ["Ta", 0.487, 0.494, 17.887], ["Ta", 0.546, 12.459, 17.807], ["N", 2.426, 9.458, 19.102], ["N", -0.138, 7.996, 19.171], ["N", 2.471, 6.524, 19.182], ["N", -0.137, 5.082, 19.125], ["N", 2.398, 3.607, 19.15], ["N", -0.303, 2.066, 19.137], ["N", 2.206, 0.588, 16.711], ["N", 2.311, 12.444, 19.122], ["N", -0.212, 10.943, 19.13], ["Ta", 1.542, 10.948, 20.429], ["Ta", -1.096, 9.493, 20.477], ["Ta", 1.587, 8.039, 20.49], ["Ta", -1.012, 6.494, 20.489], ["Ta", 1.501, 5.034, 20.485], ["Ta", 4.126, 3.593, 20.452], ["Ta", 1.487, 1.97, 20.333], ["Ta", 3.972, 0.514, 20.349], ["Ta", -1.061, 12.552, 20.332], ["Cu", 1.007, 2.937, 22.658], ["Cu", 3.574, 2.623, 22.696], ["Cu", -0.073, 0.557, 22.627], ["Cu", 2.337, 0.55, 22.572], ["Cu", 0.981, 11.935, 22.679], ["Cu", -1.589, 11.625, 22.654], ["Cu", -0.02, 9.536, 22.741], ["Cu", 2.385, 9.55, 22.639], ["Cu", 3.529, 7.441, 22.738], ["Cu", 0.937, 7.123, 22.744], ["Cu", 2.577, 5.075, 22.75], ["Cu", -0.214, 5.006, 22.647], ["Cu", -0.226, 2.036, 24.7], ["Cu", 2.302, 2.024, 24.713], ["Cu", 1.106, 13.34, 24.693], ["Cu", -1.478, 13.24, 24.687], ["Cu", -0.218, 11.044, 24.724], ["Cu", 2.33, 11.033, 24.708], ["Cu", -1.491, 8.845, 24.74], ["Cu", 1.131, 8.742, 24.746], ["Cu", 2.346, 6.535, 24.761], ["Cu", -0.312, 6.506, 24.747], ["Cu", 1.088, 4.325, 24.723], ["Cu", 3.702, 4.224, 24.743], ["Cu", 3.658, 1.31, 26.744], ["Cu", 1.057, 1.284, 26.748], ["Cu", -0.192, 12.537, 26.741], ["Cu", 2.393, 12.532, 26.733], ["Cu", -1.515, 10.3, 26.755], ["Cu", 1.083, 10.278, 26.751], ["Cu", 2.399, 8.036, 26.767], ["Cu", -0.212, 8.035, 26.75], ["Cu", 1.061, 5.79, 26.761], ["Cu", 3.657, 5.767, 26.766], ["Cu", -0.214, 3.532, 26.755], ["Cu", 2.366, 3.533, 26.748]]}}}, "run_times": ["r²SCAN relaxation of a bulk crystal, in our DFT code, 3 runs (1 to 2 atoms): 4 to 6 s each on 8 vCPUs (AMD EPYC).", "r²SCAN relaxation of the bulk crystals on their common plane lattice, in our DFT code (2 atoms): 70 s on 16 vCPUs (AMD EPYC).", "search for the stack's forms with the learned potentials PET-MAD-XS and PET-MAD, 2 runs (137 atoms): 733 to 863 s each on 16 vCPUs (AMD EPYC, Intel Xeon).", "r²SCAN relaxation of the stack, in our DFT code, in which at least one calculation stopped for want of memory, 7 runs (135 to 138 atoms): 1,164 to 4,785 s each on 16 vCPUs (AMD EPYC, Intel Xeon, Intel Xeon 6975P-C, Intel Xeon Platinum 8488C).", "r²SCAN relaxation of the stack, in our DFT code, 8 runs (135 to 138 atoms): 40 to 114 s each on one H100.", "r²SCAN relaxation of the stack, in our DFT code (137 atoms): 877 s on 32 vCPUs (AMD EPYC).", "r²SCAN single point of a strained bulk crystal, in our DFT code (1 atoms): 66 s on 16 vCPUs (AMD EPYC).", "r²SCAN single point, in our DFT code, 5 runs (77 to 137 atoms): 71 to 105 s each on one H100.", "r²SCAN relaxation of one of the parted halves, in our DFT code, 4 runs (50 to 87 atoms): 142 to 542 s each on 16 vCPUs (Intel Xeon).", "r²SCAN single point, in our DFT code, 2 runs (50 to 60 atoms): 1,346 to 2,076 s each on 16 vCPUs (AMD EPYC 9755, Intel Xeon).", "PBEsol relaxation of a bulk crystal, in our DFT code, 2 runs (1 atoms): 5 to 6 s each on 8 vCPUs (AMD EPYC).", "PBEsol single point, in our DFT code, 2 runs (50 to 60 atoms): 279 to 293 s each on 16 vCPUs (AMD EPYC).", "RPBE relaxation of a bulk crystal, in our DFT code, 2 runs (1 atoms): 5 to 6 s each on 8 vCPUs (AMD EPYC).", "RPBE single point, in our DFT code, 2 runs (50 to 60 atoms): 360 to 1,539 s each on 16 vCPUs (AMD EPYC, Intel Xeon).", "r²SCAN single point, in our DFT code, in which at least one calculation stopped for want of memory, 3 runs: 681 to 753 s each on 16 vCPUs (Intel Xeon, Intel Xeon 6975P-C).", "r²SCAN single point, in our DFT code (87 atoms): 2,618 s on 32 vCPUs (Intel Xeon).", "PBEsol single point, in our DFT code, in which at least one calculation stopped for want of memory, 3 runs: 206 to 495 s each on 16 vCPUs (AMD EPYC, Intel Xeon).", "PBEsol single point, in our DFT code, 5 runs (77 to 137 atoms): 35 to 62 s each on one H100.", "RPBE single point, in our DFT code, in which at least one calculation stopped for want of memory, 3 runs: 191 to 477 s each on 16 vCPUs (AMD EPYC, Intel Xeon).", "RPBE single point, in our DFT code, 5 runs (77 to 137 atoms): 36 to 65 s each on one H100.", "r²SCAN transmission in our DFT code, 3 runs (247 atoms): 141 to 144 s each on one H100.", "PBEsol transmission in our DFT code, 2 runs (247 atoms): 137 to 140 s each on one H100.", "LAK transmission in our DFT code, 2 runs (247 atoms): 188 to 196 s each on one H100.", "search for forms with N moved into an interface with the learned potentials PET-MAD-XS and PET-MAD (137 atoms): 459 s on 16 vCPUs (Intel Xeon).", "r²SCAN relaxation of one of the parted halves, in our DFT code (87 atoms): 25 s on one H100."]}